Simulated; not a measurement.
{"formula": "Li2Pd3B", "space_group": "P4_332", "property": "relaxed structure and ground state", "method": {"name": "rVV10", "program": "VASP 6.6.1", "in_general": "The crystal is relaxed with density functional theory in VASP, a plane-wave PAW code, using rVV10, a nonlocal van der Waals functional, with spin. DFT starts from a learned potential's guess (PET-MAD or PET-OMat) where that lies near the starting structure, and from the starting structure too where the guess goes far. A few collinear magnetic orders are tried wherever a moment survives, and the relaxation keeps the starting symmetry unless such an order lowers it. All this is at 0 K, for perfectly ordered crystals, without zero-point energy, spin–orbit coupling or a Hubbard U. VASP gives the energies, forces and stresses, and our own optimiser moves the atoms and the cell, with the stress corrected for the finite cutoff."}, "values": {"volume_Å3_per_atom": 13.44, "density_g_per_cm3": 7.08, "formation_energy_eV_per_atom": -0.423, "band_gap_eV": 0.0, "magnetic_order": "none"}, "structure": {"cell": {"a": 6.859}, "sites": [["Li", "8c", 0.4455, 0.4455, 0.4455], ["Pd", "12d", 0.125, 0.6944, 0.5556], ["B", "4a", 0.125, 0.125, 0.125]], "relaxed_in": "rVV10", "starting_structure": "a measured one from the Crystallography Open Database", "before_relaxation": {"space_group": "P4_332", "cell": {"a": 6.753}, "sites": [["Li", "8c", 0.4428, 0.4428, 0.4428], ["Pd", "12d", 0.125, 0.6958, 0.5542], ["B", "4a", 0.125, 0.125, 0.125]]}}, "measured": ["Measured at an unlisted temperature: a = 6.753 Å (Eibenstein and Jung, Journal of Solid State Chemistry, 1997; COD 1511224). The relaxed volume is 4.8% larger. In the measured cell, the relaxed fractional coordinates put every atom within 0.04 Å of its measured place."], "notes_on_the_results": {"notes": ["Relaxed Li₂Pd₃B: space group P4_332, 24 atoms in the primitive cell, 13.44 Å³ per atom, 7.08 g/cm³", "Neighbours: Li has 3 Li at 2.61 Å and 9 Pd (3 at 2.76 and 6 at 2.88 Å). Pd has 2 B at 2.17 Å (151° apart), 6 Li (2 at 2.76 and 4 at 2.88 Å) and 6 Pd (4 at 2.82 and 2 at 3.03 Å). B has 6 Pd at 2.17 Å.", "Formation energy: −0.423 eV per atom, from bcc Li (space group Im-3m), fcc Pd (space group Fm-3m, ferromagnetic in rVV10, unlike the real metal) and α-rhombohedral B (space group R-3m).", "Magnetism: no moments. No lower state came from starting with parallel spins.", "Band gap (rVV10): none, so it is a metal. The density of states at the Fermi level, averaged over about 0.1 eV, is 0.41 per eV per atom."]}, "run_times": {"this_calculation": ["VASP, rVV10 single point, 4 runs (24 atoms): from 51 s (5×5×5 k-mesh, light settings) to 95 s (3×3×3 k-mesh, spin-polarised, light settings) on 32 vCPUs, summing to 5.2 min.", "The learned potential PET-OMat, finite-difference Hessian to precondition DFT's relaxation (24 atoms): 10 s on 4 vCPUs (AMD EPYC).", "VASP, rVV10 relaxation (24 atoms, 54 k-points, 3 steps): 4.4 min on 32 vCPUs (AMD EPYC).", "VASP, rVV10 single point with band energies (24 atoms, 128 k-points, bands at 36 k-points): 3.4 min on 32 vCPUs (Intel Xeon).", "Together these used 6.9 vCPU-hours."]}}